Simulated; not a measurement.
{"series": "Au in place of Al at the dislocations of AlP", "what_changes": "the dislocation", "about": "These values are gathered from the members' own records, and the series may have further members that aren't given here. A pair of members is compared in the methods that have both. The methods disagree on it if two put it in opposite orders, each by more than any stated margin, and it's otherwise too close to tell if one is within that margin. Signs are counted likewise. A percentage is null where the mean size is within the margin. Agreement between methods doesn't show that they're right.", "quantities": [{"quantity": "the binding energy at the best place found, with the Fermi level at mid-gap unless a note says otherwise, in eV (positive for attraction)", "methods_and_checks": ["Plane-wave PAW DFT, on periodic arrays of dislocations 1 to 4 nm apart. r²SCAN relaxed the structures, and the other methods are single points. This kind of calculation missed its small check against measurements. In Si, r²SCAN binds neutral O 44% and neutral B 90% more strongly than measured, and neutral Au 53% more weakly, though measurements average over sites. A weaker check of sites, mostly against images of nitride alloys, passed with 9 of 10: in eight cases in GaN, AlN and diamond (four from one experiment) r²SCAN puts the solute on the observed side of the core, as its size alone would, and in GaN it picks the dislocation that gathers more Al, but not the one that gathers more Mg. Binding energies in other hosts, and the charge levels, are unchecked."], "members": [{"member": "30° Shockley partial (Al core)", "note": "Its charge is 0 at the core and −1 in the perfect crystal. Its Fermi level is 55% of the way up the gap. In HSE06 the clean cell would itself take up charge at that Fermi level, so the neutral line isn't the true reference there.", "r²SCAN": 2.19, "HSE06": 2.29, "dielectric-dependent r²SCAN hybrid": 2.29}, {"member": "30° Shockley partial (P core)", "note": "Its charge is −1 at the core and −1 in the perfect crystal. In r²SCAN the clean cell would itself take up charge at that Fermi level, so the neutral line isn't the true reference there. Its record lists other doubts.", "r²SCAN": 1.23, "HSE06": 1.25, "dielectric-dependent r²SCAN hybrid": 1.27}], "agreement": {"margin": 0.03, "all methods": {"on_each_member's_sign": {"agree": 2, "disagree": 0}, "on_each_pair's_order": {"agree": 1, "disagree": 0}}, "HSE06 against r²SCAN": {"on_each_member's_sign": {"agree": 2, "disagree": 0}, "on_each_pair's_order": {"agree": 1, "disagree": 0}, "mean_difference": 0.06, "mean_absolute_difference_as_percent_of_the_mean_size": 3.5, "mean_absolute_difference_in_changes_between_members_as_percent_of_their_mean_size": 8.3}, "dielectric-dependent r²SCAN hybrid against r²SCAN": {"on_each_member's_sign": {"agree": 2, "disagree": 0}, "on_each_pair's_order": {"agree": 1, "disagree": 0}, "mean_difference": 0.07, "mean_absolute_difference_as_percent_of_the_mean_size": 4.1, "mean_absolute_difference_in_changes_between_members_as_percent_of_their_mean_size": 6.3}}}]}